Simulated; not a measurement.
{"formula": "LaIr3Si2", "space_group": "Imma", "property": "optical response and colour of a metal", "method": {"name": "r²SCAN", "program": "our DFT code", "known_error": "In our tests on 21 metals, its reflectance near 633 nm missed the measured one by 4 percentage points in the median, but by 19 to 28 in copper, TiN and AuAl₂, and in an earlier test by 38 in VN."}, "notes": ["The spectrum is that of independent particles, without local fields or spin–orbit coupling. The free electrons' damping isn't calculated, but taken as 0.1 eV. The transitions between bands are smeared by 0.1 eV, and their lifetimes, which would smooth peaks and dips, are left out.", "A reflectance is a flat surface's at normal incidence, and the colour is that of its mirror reflection in daylight. They and ε are means over polarisations. The film is free-standing and has that mean ε, and the sunlight is AM1.5G. The sphere is far smaller than the wavelength, and a value for a range is a mean over photon energy. The dip is the lowest clear local minimum from 390 to 750 nm, and its place is only rough.", "r²SCAN misplaces the f levels of La, so the transitions from or to them are unreliable.", "The lowest plasmon is taken as the first energy at which ε₁ rises through zero with an ε₂ under 2, or under 5 if that zero is sharp. The strongest peak of energy loss can lie far higher. Over 8 eV ε₁ often grazes zero, so the plasmon can be many eV wide, and another zero could have counted. Its energy hasn't been tested against measurement."], "values": {"unscreened_plasma_energy_of_free_electrons_eV": 3.38, "least_unscreened_plasma_energy_over_polarisations_eV": 2.44, "polarisation_of_plasmon_and_onset": "along a", "lowest_plasmon_eV": 16.56, "interband_onset_eV": null, "reflectance_percent": {"450 nm": 49, "550 nm": 50, "633 nm": 47, "650 nm": 47}, "permittivity_at_633_nm": {"ε1": 7.8, "ε2": 18}, "dip_in_reflectance": {"wavelength_nm": 650, "reflectance_percent": 47}, "interband_ε2": {"0.5 eV": 37, "0.75 eV": 25, "1 eV": 20, "1.25 eV": 24, "1.5 eV": 22, "2 eV": 18, "3 eV": 13, "5 eV": 9.0}, "colour_CIELAB": {"L*": 76, "a*": -3, "b*": 1, "C*": 4}, "sunlight_absorbed_by_an_opaque_piece_percent": 48, "daylight_through_a_10_nm_film_percent": 23, "width_of_hyperbolic_range_eV": 0.21, "absorption_of_a_small_sphere_in_water_um2_per_um3": {"400 to 700 nm": 13, "700 to 1350 nm": 4.8}, "mean_interband_ε2_from_800_to_2500_nm": 25}, "structure": {"cell": {"a": 7.189, "b": 9.832, "c": 5.648}, "sites": [["La", "4e", 0, 0.25, 0.7221], ["Ir", "4c", 0.25, 0.25, 0.25], ["Ir", "8f", 0.2798, 0, 0], ["Si", "8h", 0, 0.0786, 0.2025]], "relaxed_in": "r²SCAN", "starting_structure": "a calculated one from the Open Quantum Materials Database"}, "ground_state": {"method": "r²SCAN", "program": "our DFT code", "energy_above_hull_meV_per_atom": 0, "magnetic_order": "none"}, "notes_on_the_results": {"notes": ["The free electrons' plasma energy is 3.38 eV (4.7 along a, 2.4 along b and 2.5 along c). The plasmon is given for light polarised along a, where the crystal conducts best. That polarisation's ε₁ first rises through zero at 1.44 eV, but with an ε₂ of 14 that is too damped to count as a plasmon. The lowest zero that is sharp, or has little loss, is the plasmon at 16.56 eV.", "Up to 8 eV, the mean ε₂ of the transitions between bands has a local peak of 25 at 1.3 eV. For light polarised along a, the ε₂ of the transitions between bands is already over 1 at 0.3 eV, the lowest energy that is looked at, so no onset is given. A clear window, in which it stays under 1 just above the plasmon, is looked for only where the plasmon lies under 5 eV.", "At 633 nm, by axis, ε is 3.9 + 22i along a, 10 + 19i along b and 9.4 + 13i along c. Depending on the polarisation, it reflects 52% along a, 48% along b and 41% along c, a contrast of 11 points.", "The absorption of a small sphere of it in water has no strong, clear peak between 0.5 and 5 eV, but rises to 39 μm² per μm³ by 5 eV. The sphere's plasmon needs ε₁ near −3.5 and a small ε₂.", "From 0.70 eV to 0.91 eV the crystal is hyperbolic: ε₁ is negative for one polarisation and positive for another, and in both larger in size than ε₂. The loss matters least at 0.80 eV, where ε is −48 + 37i along a, 24 + 19i along b and 20 + 15i along c. Its lower end is set by the negative ε₁, and just beyond it ε is −67 + 70i along a. Its upper end is set by the negative ε₁, and just beyond it ε is −25 + 26i along a.", "The remaining notes are on the crystal's structure and ground state.", "An estimate puts this formula's other structure higher. It rests on a stored DFT result in ABINIT's r²SCAN, shifted by a fit to the scale of our DFT code's r²SCAN. Only the shift depends on a structure that a learned potential relaxed."]}, "run_times": {"this_property": ["Our DFT code, r²SCAN single point with independent-particle optics (12 atoms, 360 k-points, 185 bands, k·p interpolation between the k-points): 4.1 min on 4 vCPUs (AMD EPYC)."]}}